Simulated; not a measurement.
{"formula": "MnPd3O6", "space_group": "Cmmm", "property": "orbital make-up of the electronic states", "method": {"name": "r²SCAN+U (U = 1.7 eV on Mn), with Löwdin's projections of the states", "program": "our DFT code", "known_error": "In our tests on eleven compounds of Cr to Ni, VASP's U, which acts on other orbitals than our DFT code's, gave the d states 1 to 9 points more of the valence edge, in one made the lowest empty state another band's, and moved the d states' centre up by up to 0.4 eV and the anion's p down by up to 0.6 in the five where those were compared, while another choice of orbitals often changes a share by 10 to 60% of itself."}, "notes": ["Our DFT code projects the states on free atoms' orbitals, made orthogonal by Löwdin's method, and our own script averages over energy, so counts and shares are approximate.", "A shell's centre is the mean energy of the middle 80% of its filled states, over all its element's atoms, and its marks are the means around their 10% and 90% points. Its count includes its share of the bonds, so a formally empty shell has one too.", "What a shell has below the lowest energy that is counted, as in the 2s bands of N, O and F, is left out, so its count can be short.", "Energies are from the valence-band top, and states are counted down to −12 eV. A shell may have gaps between its marks, so its centre is a mean and needn't be a level. Weight in a distant band can pull a mark far out, and the centre too.", "The U lowers the filled states of the shell that it acts on and raises the empty ones, so these figures depend on its size.", "The shares of the highest filled and the lowest empty state are means over any states that are degenerate with them. Those within 0.3 eV can differ, since a flatter band nearby can outweigh that state.", "The rest of the states lies in shells that aren't named, such as most elements' outer s, or in no orbital, as between the atoms. Most metals' empty p shells aren't projected on, so their neighbours' counts and shares take in part of that weight.", "The remaining notes are on the crystal's structure and ground state.", "In our tests on oxides, the gap in r²SCAN with a U missed measured ones by 0.5 eV on average, and was about as often too wide as too narrow.", "r²SCAN+U can choose the wrong magnetic order, or give one to a crystal that really has none."], "caution": "The crystal's structure or ground state is in some doubt; see the notes after the results.", "structure": {"cell": {"a": 7.15, "b": 9.997, "c": 3.125}, "sites": [["Mn", "2a", 0, 0, 0], ["Pd", "2b", 0.5, 0, 0], ["Pd", "4f", 0.25, 0.25, 0.5], ["O", "4j", 0, 0.1528, 0.5], ["O", "8p", 0.2088, 0.3732, 0]], "relaxed_in": "r²SCAN+U (U = 1.7 eV on Mn)", "starting_structure": "a calculated one, made by putting other elements into a structure from the Materials Project or the Crystallography Open Database and relaxing it with the learned potential PET-OMat"}, "values": {"filled_shells": {"Mn 3d": {"electrons_per_atom": 5.1, "centre_eV": -2.93, "lower_mark_eV": -5.2, "upper_mark_eV": -0.9}, "Pd 4d": {"electrons_per_atom": 8.1, "centre_eV": -3.91, "lower_mark_eV": -7.2, "upper_mark_eV": -1.4}, "O 2p": {"electrons_per_atom": 4.9, "centre_eV": -4.44, "lower_mark_eV": -7.3, "upper_mark_eV": -1.5}}, "shares_within_0.3_eV_of_the_valence_band_top_percent": {"O 2p": 42, "Mn 3d": 29, "Pd 4d": 23, "the rest": 5}, "shares_within_0.3_eV_of_the_conduction_band_bottom_percent": {"Pd 4d": 49, "O 2p": 38, "Mn 3d": 2, "the rest": 11}, "shares_of_the_highest_filled_state_percent": {"O 2p": 52, "Mn 3d": 38, "Pd 4d": 7, "the rest": 3}, "shares_of_the_lowest_empty_state_percent": {"Pd 4d": 51, "O 2p": 35, "the rest": 15}}, "ground_state": {"method": "r²SCAN+U", "program": "our DFT code", "energy_above_hull_meV_per_atom": 13, "magnetic_order": "antiferromagnetic"}, "notes_on_the_results": {"notes": ["The remaining notes are on the crystal's structure and ground state.", "The electrons with a U may settle in several states, and this is the lowest that a search found in this cell."]}, "run_times": {"this_property": ["Our DFT code, r²SCAN+U single point with density of states (20 atoms, 6×6×6 k-mesh, 12×12×12 k-mesh for the density of states, spin-polarised): 58 s on 16 vCPUs (AMD EPYC)."]}}